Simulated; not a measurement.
{"formula": "Mg2Si", "space_group": "Fm-3m", "property": "the gap in a hybrid made for molecules, with unscreened exchange at long range", "method": {"name": "a long-range corrected hybrid, starting from the crystal as relaxed in r²SCAN", "program": "dft", "settings": {"hybrid": "CAM-B3LYP"}, "run_in": "CAM-B3LYP", "as_run": ["The DFT code calculated the crystal as relaxed in r²SCAN, with no atom moved, in CAM-B3LYP, which has 19% exact exchange at short range and 65% at long range, with parameters fitted to molecules."], "in_general": "CAM-B3LYP (Yanai et al., 2004) and LC-ωPBE (Vydrov and Scuseria, 2006) lack a crystal's screening. Spin–orbit coupling and zero-point motion are left out. Allowing for those, in our tests CAM-B3LYP's gaps were 1 to 3 eV too wide in semiconductors and main-group oxides, and LC-ωPBE's 4 to 5, reaching 5 and 7 with partly filled d shells. CAM-B3LYP was within about 1 eV in alkali halides and alkaline-earth fluorides. The DFT code gives the levels and the moments. Our own scripts find the band edges, taking levels between the k-mesh's points from a like hybrid of shorter range."}, "notes": ["The DFT code calculated the crystal as relaxed in r²SCAN, with no atom moved, in CAM-B3LYP, which has 19% exact exchange at short range and 65% at long range, with parameters fitted to molecules."], "values": {"band_gap_by_CAM-B3LYP_in_eV": 3.02}, "structure": {"cell": {"a": 6.338}, "sites": [["Mg", "8c", 0.25, 0.25, 0.25], ["Si", "4a", 0, 0, 0]], "relaxed_in": "r²SCAN", "starting_structure": "a measured one from the Crystallography Open Database"}, "notes_on_the_results": {"notes": ["Band gap (CAM-B3LYP): 3.02 eV, indirect, from Γ to X. The least direct gap is 5.02 eV, at Γ. r²SCAN's own gap is 0.44 eV, and its least direct gap is 2.48 eV."]}, "run_times": {"this_calculation": ["CAM-B3LYP single point (3 atoms, 6×6×6 k-mesh): 3 s on 16 vCPUs (Intel Xeon).", "The DFT code, double-range-separated hybrid single point with band energies (3 atoms, 6×6×6 k-mesh, bands at 1 k-point): 14 s on 16 vCPUs (Intel Xeon).", "Together these used 4.5 vCPU-minutes."]}}